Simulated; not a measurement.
{"fragment": "CH3CHCHC(CH3)O", "formula": "C5H8O", "face": "CoSi₂(111)", "about": "Part of a network of reactions for the thermal atomic layer deposition of CoSi2 on itself. The slab was cut from the crystal at rev-vdW-DF2's lattice (a = 5.349 Å), and is 10.7 Å thick, with its lowest 50% of atoms held and Si outermost. In rev-vdW-DF2 it had the lowest surface energy of 18 endings of 9 low-index faces that aren't polar, each in its smallest cell, at chemical potentials midway between those of the film's equilibria with its two neighbouring solids. In rev-vdW-DF2's tests of this slab with Cl, CO and an adatom, a finer k-mesh than the energies' moved an energy of adsorption by up to 0.02 eV (1.6%), a wider cell (where the site was the same) by 0.01 eV (1.2%), and more held layers by 0.09 eV (7.5%), where the percentages are of those energies' mean size.", "method": "Plane-wave PAW DFT. rev-vdW-DF2 made the structures and vibrations, from starts that learned potentials proposed, and r²SCAN+rVV10, optB88-vdW and RPBE are single points on those structures. optB88-vdW is close kin to rev-vdW-DF2, so their agreement shows little, and RPBE has no dispersion, so it binds large fragments too weakly. A star marks what is adsorbed. Each fragment is alone in its cell on a clean face, where a film that grows is crowded and rough. Energies are electronic, with no zero-point energy unless they say so. The slab is Co36Si72, with its lowest 54 atoms held, in a cell of 1.12 nm² by 27.5 Å, with a dipole correction. Its k-mesh is 2×2 shifted for structures and 3×3 shifted for energies, which are extrapolated from a Gaussian smearing of 0.2 eV. Each energy had a search for lower electronic states. rev-vdW-DF2's also tested for a magnet, and the other methods have spin only where it found one. Free molecules and solids were relaxed in rev-vdW-DF2 too, in cells and meshes of their own, and each method has one cutoff for them and the slab. Atoms count as bonded within 1.22 times the sum of their covalent radii plus 0.1 Å, and hollows of different stacking aren't told apart. Wavenumbers are with the slab held still, so by the reduced mass the stretch of a bond to one of its atoms is too low, by up to about half where that atom is much the lighter.", "search": "The learned potential PET-MAD relaxed 112 starts, which were made by docking it at random sites. It then tried 96 changes to the lowest. Another learned potential relaxed 144 more starts. DFT relaxed 5 of the proposed structures.", "known_errors": ["Against 9 binding energies of H, O and small molecules on Ru, Rh and Ir, derived from measurements, the mean absolute error was 0.33 eV (29% of the mean size) in rev-vdW-DF2, 0.49 (43%) in r²SCAN+rVV10, 0.33 (29%) in optB88-vdW and 0.29 (25%) in RPBE. In rev-vdW-DF2, all of them were too strong. RPBE's error is mostly that of NH₃ and two alkanes, which it binds too weakly or not at all. In rev-vdW-DF2, 7 differences between them of over 0.2 eV (0.61 on average) were 25% off, and 100% had the right sign. So rev-vdW-DF2 missed our pass mark (0.2 eV and 25%, with differences under 50% off and 85% right in sign). Trends between faces are barely tested. No measured case had a halogen, a precursor or a large ligand, or was on Mo or a compound.", "A random 75 early fragments were searched again, about three times as hard and from another seed. In rev-vdW-DF2 that found a state over 0.1 eV lower (3% of a mean formation energy) in 6 of them, by at most 0.8 eV. The larger ones among them had had about 50 to 65 starts on PET-MAD, where later ones have 112."], "adsorption_energy_eV": {"reaction": "CH3CHCHC(CH3)O(g) → CH3CHCHC(CH3)O*", "rev-vdW-DF2": -1.66, "r²SCAN+rVV10": -2.07, "optB88-vdW": -1.6, "RPBE": -0.24, "range": "1.83 eV, 131% of their mean size (0.47 eV without RPBE)", "signs": "agree"}, "formation_energy_eV": {"reaction": "5 CH4(g) + H2O(g) → CH3CHCHC(CH3)O* + 7 H2(g)", "rev-vdW-DF2": 3.74, "r²SCAN+rVV10": 4.01, "optB88-vdW": 3.7, "RPBE": 5.73, "range": "2.03 eV, 47% of their mean size (0.31 eV without RPBE)", "signs": "agree"}, "desorption": {"about": "Whole, by detailed balance with an ideal gas, assuming that every collision sticks with no barrier, on 15 sites a nm². It may react sooner. The adsorbate's atoms vibrate harmonically on a rigid slab, with imaginary modes and those under 50 cm⁻¹ raised to that, which understates the entropy of what is loosely bound.", "°C": [200, 300, 400], "rev-vdW-DF2_zero_point_change_on_adsorbing_eV": 0.04, "free_energy_of_adsorption_at_10_Pa_eV": {"rev-vdW-DF2": [-0.15, 0.16, 0.46], "r²SCAN+rVV10": [-0.56, -0.25, 0.06], "optB88-vdW": [-0.09, 0.22, 0.53]}, "log10_rate_constant_per_s": {"rev-vdW-DF2": [2.3, 5.3, 7.3], "r²SCAN+rVV10": [-2.0, 1.7, 4.3], "optB88-vdW": [3.0, 5.8, 7.8], "range": [5.0, 4.1, 3.5]}, "unbound_at_this_structure_or_too_weakly_bound_for_a_rate_in": ["RPBE"]}, "in_rev-vdW-DF2": {"bonded": "C to 1 Si; C to 1 Co; C to 1 Co and 1 Si; O to 1 Si", "bonds_to_the_slab_Å": {"C5–Si(s)": [1.92], "C7–Co(s)": [2.23], "C9–Co(s)": [2.33], "C9–Si(s)": [2.41], "O14–Si(s)": [1.72]}, "own_bonds_Å": {"C1–C5": 1.52, "C5–C7": 1.5, "C7–C9": 1.41, "C9–C10": 1.5, "C9–O14": 1.39}, "bader_charge_e": -1.34, "bader_charges_e": {"C1": 0.03, "C5": -0.55, "C7": -0.13, "C9": 0.43, "C10": 0.03, "O14": -1.3}, "work_function_eV": {"clean": 5.15, "with_it": 4.5}, "d_band_centre_of_the_bonded_atoms_when_clean_eV": -1.26, "largest_move_of_a_slab_atom_Å": 0.32, "wavenumbers_cm-1": "83 97 115 156 184 209 225 238 271 354 399 413 511 567 626 798 870 911 940 980 993 1043 1077 1092 1159 1256 1283 1349 1357 1389 1409 1433 1438 1464 2913 2921 2966 2966 2988 3002 3014 3020", "poses_and_their_eV_above_it_on_the_structures_mesh": [["C to 1 Si; O to 1 Si", 0.0], ["C to 1 Si; C to 1 Co; C to 1 Co and 1 Si; O to 1 Si", 0.0], ["C to 1 Si; O to 1 Si", 0.07], ["C to 1 Si; C to 1 Co and 1 Si; O to 1 Si", 0.1]], "structure_Å": "C1 0.00 0.00 2.90; H2 0.65 -0.88 2.83; H3 0.63 0.89 2.77; H4 -0.43 0.02 3.92; C5 -1.09 -0.06 1.85; H6 -1.72 -0.96 1.95; C7 -1.95 1.17 1.75; H8 -1.43 2.10 2.00; C9 -3.35 1.24 1.83; C10 -4.03 2.38 2.52; H11 -4.98 2.66 2.02; H12 -4.29 2.02 3.53; H13 -3.40 3.27 2.61; O14 -4.14 0.10 1.76; Si(s) -0.60 0.09 0.00; Co(s) -2.59 1.35 -0.38; Si(s) -4.53 0.06 0.09"}, "run_times": ["a search for a fragment's poses with the learned potential PET-MAD (122 atoms): 1,190 s on 16 vCPUs (AMD EPYC).", "relaxations with a learned potential, and not DFT (122 atoms): 34 s on one shared H100.", "rev-vdW-DF2 relaxation of a slab, 6 runs (108 to 122 atoms): 32 to 226 s each on 16 vCPUs (AMD EPYC).", "rev-vdW-DF2 single point on a slab, with a search for lower electronic states, 4 runs (108 to 122 atoms): 19 to 419 s each on 16 vCPUs (AMD EPYC).", "r²SCAN+rVV10 single point on a slab, with a search for lower electronic states, 2 runs (108 to 122 atoms): 115 to 304 s each on 16 vCPUs (AMD EPYC).", "optB88-vdW single point on a slab, with a search for lower electronic states, 2 runs (108 to 122 atoms): 45 to 110 s each on 16 vCPUs (AMD EPYC).", "RPBE single point on a slab, with a search for lower electronic states, 2 runs (108 to 122 atoms): 34 to 67 s each on 16 vCPUs (AMD EPYC).", "rev-vdW-DF2 force constants of an adsorbate by finite differences in the DFT code, 3 runs (122 atoms): 694 to 839 s each on 16 vCPUs (AMD EPYC)."]}